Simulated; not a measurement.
{"material": "amorphous SiO₂/largely crystalline HfO₂ with an oxide layer of 75% Ho and 25% Ce", "family": "dipole layers between amorphous silica and largely crystalline hafnia", "design": {"dopant": "Ho", "codopant": "Ce", "share": 25}, "added_cations_1e14_per_cm2": {"Ce": 1.81, "Ho": 5.44}, "method": "Learned potentials made this structure. NEP89 quenched the two films, and PET-MAD relaxed them, and then, with every mass set to 25 u, melted the middle of the stack at 5000 K, held it at 3200 K for 4.5 ps, cooled it to 1400 K in 9 ps and then to 100 K, and relaxed it. r²SCAN in our DFT code at 500 eV (PAW, Γ point, dipole correction) then relaxed it for up to 12 steps, towards 0.12 eV/Å. Atoms tagged 0 stayed where the potentials put them, and those tagged 2 moved as one body. The undoped stacks' and crystalline oxides' values were calculated beforehand in our DFT code, with the same PAW files. A threshold shift is the vacuum step of a blank, which is the same stack with a layer of HfO₂, less this stack's. The learned potential is poor for open 4f shells, so it melted Y in place of Ho, and only the DFT relaxation tells the two apart. There Ho is trivalent, with its 4f electrons held in the core, so their levels are left out of the gap.", "check_against_measurements": "This method missed its check: for six elements, differences between mean shifts were 0.32 V off, where 0.25 was allowed and predicting no change gives 0.44. That supports a large change's direction, and not its size. The other quantities are unchecked. No measured shift was compared for Ce. No measured shift was compared for Ho.", "limits": "There is no silicon channel, gate metal or fixed charge, and the layer was put at the interface by hand. The potentials have no explicit long-range electrostatics. PET-MAD's energies favour large dipoles more than r²SCAN's do, so it probably exaggerates differences between layers. The slab's free faces can set its gap. The melt's height is fixed by an assumed volume for each oxide, which the added thickness mostly repeats.", "note": "This is one small glass. Its step scatters from glass to glass by 0.6 to 1.2 V, depending on the layer, so only the mean of many is a prediction. A state's shares are as our DFT code divides it among the atoms, and another division would give other shares.", "caution": "Some of these results are doubtful; see the notes after them.", "zero_of_the_shifts": "The blank only adds HfO₂ to HfO₂, which should shift nothing, yet its vacuum step lies 0.26 ± 0.05 V from that of the stack with no layer, for an unknown cause. So the zero of these shifts is unsure by about that much, and those from the blank were mostly more negative than the measured ones.", "threshold_shift_of_all_cells_V": {"mean": -0.411, "standard_error": 0.067, "cells": 126, "mean_from_the_stack_with_no_layer": -0.133}, "r2SCAN": {"vacuum_step_hafnia_less_silica_eV": 0.265, "slab_gap_eV": 1.421, "highest_filled_state_shares": {"Si": 0.0, "O": 0.95, "Hf": 0.03, "Ce": 0.0, "Ho": 0.01}, "lowest_empty_state_shares": {"Si": 0.0, "O": 0.04, "Hf": 0.0, "Ce": 0.95, "Ho": 0.0}, "threshold_shift_V": -1.116, "largest_force_left_eV_per_angstrom": 0.947, "dopants": {"Ce": {"effective_coordination_number": 5.29, "oxygen_bond_angstrom": 2.242, "share_of_its_oxygens_on_Si": 0.42, "share_of_its_oxygens_on_Hf": 0.58}, "Ho": {"effective_coordination_number": 5.41, "oxygen_bond_angstrom": 2.244, "share_of_its_oxygens_on_Si": 0.5, "share_of_its_oxygens_on_Hf": 0.57}}, "Si_O_Si_bridges": 39, "oxygens_on_one_Si": 17, "O_O_bonds": 0}, "structure_from_the_learned_potentials": {"cell_angstrom": [10.5, 10.5, 29.0], "elements": "Si O Si O O O O O O Si O O O O Si Si O Si O Si O O O O Si O Si Si O O Si O O Si Si Si O O O Si O Si O O O Si Si Si Si O O O O O O O O O O O Si Si O O Si O O Si O O O O O O O Hf Hf O O Hf O O O Hf O O Hf O Hf O O Hf O Hf O O Hf Hf O O Hf O O Hf O O O O Hf Hf Hf O O O O O Hf O Hf O O O O O O O O Hf Hf O O O Hf Hf Hf O O O O O O Hf Hf O O O Ce O O O Ho O O Ho Ho Ho O O O O Ce Ho Ho O O", "tags": "000101000011010100011110011110011111011001010010000110010001110111100011112121111121212121212111112212112121222211122122222112111221221212221222111111111111111111111", "positions_angstrom": [[9.522, 5.212, 6.251], [1.116, 10.161, 7.461], [8.882, 2.516, 6.244], [2.456, 8.899, 11.32], [2.77, 6.05, 5.418], [8.501, 2.755, 12.705], [8.828, 3.955, 5.467], [6.67, 3.954, 8.817], [2.35, 8.626, 5.536], [1.227, 9.735, 5.872], [2.431, 8.77, 13.968], [9.673, 7.423, 15.222], [7.623, 1.512, 5.977], [4.41, 8.488, 9.699], [9.323, 7.994, 6.191], [3.24, 4.456, 9.016], [2.025, 3.406, 5.156], [4.542, 7.228, 8.702], [2.175, 1.933, 7.207], [3.513, 9.667, 10.373], [8.882, 1.246, 10.442], [0.604, 1.847, 9.121], [4.664, 2.604, 17.87], [5.944, 7.46, 7.883], [6.15, 8.318, 6.503], [4.488, 0.078, 11.258], [8.465, 6.917, 14.153], [9.882, 7.863, 9.27], [2.73, 0.197, 9.358], [8.635, 5.38, 7.618], [1.447, 2.0, 5.749], [6.911, 10.097, 10.38], [6.096, 2.07, 10.711], [6.026, 0.564, 11.381], [4.518, 2.701, 16.222], [0.412, 3.245, 9.918], [1.71, 0.561, 5.029], [4.196, 3.188, 9.338], [7.17, 7.124, 15.152], [3.375, 7.465, 5.987], [9.518, 6.581, 5.408], [9.496, 1.789, 11.936], [7.717, 8.217, 6.083], [4.126, 5.802, 9.396], [3.365, 7.484, 7.612], [2.111, 4.739, 6.132], [2.391, 7.84, 12.569], [8.258, 4.146, 8.594], [6.875, 0.624, 7.143], [3.033, 4.495, 7.428], [9.944, 7.774, 7.697], [6.481, 0.524, 12.905], [0.252, 2.834, 11.463], [5.924, 9.937, 6.595], [8.842, 2.826, 7.842], [9.382, 9.228, 9.863], [4.935, 7.755, 5.532], [0.576, 4.932, 6.631], [10.242, 9.147, 5.502], [8.7, 7.814, 12.852], [8.308, 10.464, 9.657], [5.723, 2.667, 9.269], [5.98, 1.523, 8.135], [10.324, 6.678, 10.12], [3.583, 8.559, 15.137], [9.47, 4.14, 9.763], [7.129, 7.098, 17.917], [1.67, 0.915, 8.359], [10.326, 1.927, 5.872], [8.086, 10.448, 7.988], [1.75, 4.21, 9.708], [0.844, 7.384, 12.632], [2.858, 0.746, 18.247], [0.058, 1.427, 17.902], [1.445, 4.742, 23.967], [6.511, 10.493, 14.835], [8.45, 6.187, 22.437], [8.248, 3.422, 19.815], [0.56, 10.315, 15.705], [10.247, 7.484, 19.772], [2.896, 9.081, 16.573], [2.255, 3.767, 18.92], [6.693, 2.352, 21.961], [1.292, 10.232, 17.578], [1.438, 2.299, 23.904], [5.355, 3.926, 15.492], [3.194, 3.595, 23.543], [1.504, 5.335, 15.878], [6.695, 3.602, 23.547], [1.439, 6.248, 20.22], [4.948, 9.993, 23.963], [3.164, 2.192, 19.769], [10.192, 7.594, 21.946], [6.696, 7.407, 19.882], [8.786, 0.941, 20.293], [8.582, 8.636, 20.015], [9.368, 0.893, 16.103], [7.892, 10.228, 19.039], [6.698, 10.322, 22.15], [8.451, 9.999, 23.961], [10.081, 2.434, 19.769], [3.198, 5.066, 22.151], [8.466, 9.75, 15.032], [6.261, 2.942, 19.643], [10.194, 10.321, 22.14], [10.065, 0.52, 12.715], [3.193, 2.344, 21.956], [10.213, 4.029, 18.472], [4.948, 0.936, 22.441], [10.198, 8.848, 23.529], [1.446, 0.933, 22.429], [10.186, 2.348, 21.95], [6.088, 9.26, 19.418], [6.407, 4.686, 18.611], [6.859, 1.368, 18.439], [8.446, 2.306, 23.913], [4.948, 6.184, 22.44], [6.677, 9.612, 16.884], [3.199, 8.847, 23.534], [6.708, 7.6, 21.955], [3.201, 7.593, 21.951], [3.2, 10.318, 22.143], [4.942, 4.745, 23.971], [9.989, 2.682, 15.514], [4.909, 1.194, 20.202], [1.447, 7.551, 23.899], [4.486, 3.783, 20.261], [8.363, 8.135, 16.617], [8.465, 5.042, 18.405], [8.457, 7.556, 23.912], [6.697, 5.072, 22.158], [7.559, 1.589, 15.545], [8.446, 0.94, 22.435], [1.447, 6.179, 22.433], [3.309, 5.352, 19.751], [4.941, 2.302, 23.917], [4.992, 6.452, 20.353], [4.953, 7.552, 23.91], [8.447, 4.75, 23.968], [10.196, 5.066, 22.147], [8.466, 6.194, 20.255], [6.703, 8.849, 23.539], [10.193, 3.596, 23.539], [1.449, 9.993, 23.954], [3.728, 6.951, 15.479], [8.717, 5.396, 13.663], [2.924, 5.021, 14.223], [2.984, 2.983, 15.759], [3.704, 6.08, 17.981], [1.432, 4.623, 13.068], [1.98, 6.983, 17.114], [9.234, 9.785, 17.599], [4.991, 1.179, 15.804], [1.081, 3.434, 16.838], [8.079, 3.53, 14.711], [10.247, 5.57, 12.088], [9.718, 6.828, 17.938], [3.424, 6.636, 12.68], [7.943, 4.818, 16.51], [4.948, 9.22, 14.718], [5.005, 0.137, 17.904], [10.316, 9.165, 13.708], [5.796, 5.764, 16.694], [1.353, 1.42, 20.342], [1.086, 8.594, 18.66]]}, "structure_after_r2SCAN": {"cell_angstrom": [10.5, 10.5, 29.0], "elements": "Si O Si O O O O O O Si O O O O Si Si O Si O Si O O O O Si O Si Si O O Si O O Si Si Si O O O Si O Si O O O Si Si Si Si O O O O O O O O O O O Si Si O O Si O O Si O O O O O O O Hf Hf O O Hf O O O Hf O O Hf O Hf O O Hf O Hf O O Hf Hf O O Hf O O Hf O O O O Hf Hf Hf O O O O O Hf O Hf O O O O O O O O Hf Hf O O O Hf Hf Hf O O O O O O Hf Hf O O O Ce O O O Ho O O Ho Ho Ho O O O O Ce Ho Ho O O", "tags": "000101000011010100011110011110011111011001010010000110010001110111100011112121111121212121212111112212112121222211122122222112111221221212221222111111111111111111111", "positions_angstrom": [[9.522, 5.212, 6.251], [1.116, 10.161, 7.461], [8.882, 2.516, 6.244], [2.228, 8.93, 11.122], [2.77, 6.05, 5.418], [8.544, 3.28, 12.452], [8.828, 3.955, 5.467], [6.67, 3.954, 8.817], [2.35, 8.626, 5.536], [1.227, 9.735, 5.872], [2.056, 8.83, 13.748], [9.2, 7.573, 14.906], [7.623, 1.512, 5.977], [4.376, 8.472, 9.707], [9.323, 7.994, 6.191], [3.225, 4.457, 9.016], [2.025, 3.406, 5.156], [4.542, 7.228, 8.702], [2.175, 1.933, 7.207], [3.443, 9.647, 10.337], [8.816, 1.252, 10.561], [0.58, 1.82, 9.109], [4.037, 2.824, 17.63], [5.944, 7.46, 7.883], [6.15, 8.318, 6.503], [4.406, 0.031, 11.26], [7.894, 7.231, 13.868], [9.671, 7.866, 9.261], [2.781, 0.228, 9.298], [8.635, 5.38, 7.618], [1.447, 2.0, 5.749], [6.829, 10.123, 10.296], [6.019, 2.077, 10.685], [5.934, 0.558, 11.317], [4.011, 2.914, 15.988], [0.428, 3.2, 9.953], [1.71, 0.561, 5.029], [4.179, 3.188, 9.298], [6.677, 7.48, 14.94], [3.375, 7.465, 5.987], [9.518, 6.581, 5.408], [9.38, 2.015, 11.996], [7.717, 8.217, 6.083], [4.126, 5.797, 9.384], [3.365, 7.484, 7.612], [2.111, 4.739, 6.132], [1.963, 7.88, 12.374], [8.258, 4.146, 8.594], [6.875, 0.624, 7.143], [3.033, 4.495, 7.428], [9.944, 7.774, 7.697], [6.418, 0.626, 12.808], [0.299, 2.69, 11.466], [5.924, 9.937, 6.595], [8.842, 2.826, 7.842], [9.374, 9.294, 9.854], [4.935, 7.755, 5.532], [0.576, 4.932, 6.631], [10.242, 9.147, 5.502], [8.188, 8.191, 12.624], [8.27, 10.509, 9.679], [5.701, 2.679, 9.242], [5.98, 1.523, 8.135], [9.717, 6.571, 10.074], [3.226, 8.756, 14.93], [9.477, 4.064, 9.772], [6.67, 7.329, 17.662], [1.67, 0.915, 8.359], [10.326, 1.927, 5.872], [8.086, 10.448, 7.988], [1.75, 4.18, 9.714], [0.394, 7.505, 12.362], [2.39, 0.916, 18.079], [-0.293, 1.72, 17.47], [0.97, 5.076, 23.679], [6.177, 10.687, 14.754], [7.976, 6.521, 22.148], [7.792, 3.747, 19.59], [0.292, 10.387, 15.387], [9.797, 7.747, 19.493], [2.535, 9.274, 16.361], [1.748, 4.071, 18.691], [6.218, 2.685, 21.673], [0.82, 10.445, 17.31], [0.964, 2.632, 23.616], [4.77, 4.2, 15.304], [2.719, 3.928, 23.255], [1.171, 5.59, 15.686], [6.22, 3.935, 23.259], [0.977, 6.535, 19.944], [4.473, 10.326, 23.675], [2.686, 2.489, 19.487], [9.717, 7.928, 21.658], [6.246, 7.774, 19.606], [8.334, 1.251, 19.944], [8.146, 8.964, 19.603], [9.178, 1.15, 15.516], [7.527, 10.556, 18.588], [6.223, 10.655, 21.862], [7.976, 10.333, 23.673], [9.626, 2.73, 19.482], [2.723, 5.399, 21.863], [8.111, 9.912, 14.808], [5.824, 3.219, 19.439], [9.72, 10.654, 21.852], [9.618, 0.922, 13.117], [2.718, 2.678, 21.667], [9.7, 4.28, 18.145], [4.474, 1.269, 22.153], [9.723, 9.182, 23.241], [0.971, 1.266, 22.14], [9.712, 2.682, 21.661], [5.678, 9.615, 19.136], [5.93, 4.879, 18.281], [6.33, 1.666, 18.187], [7.972, 2.64, 23.625], [4.474, 6.517, 22.152], [6.387, 9.888, 16.708], [2.725, 9.18, 23.245], [6.234, 7.933, 21.666], [2.727, 7.926, 21.663], [2.725, 10.651, 21.855], [4.467, 5.078, 23.683], [9.64, 3.078, 15.185], [4.434, 1.491, 19.945], [0.973, 7.885, 23.611], [4.032, 4.07, 19.991], [8.006, 8.343, 16.394], [7.962, 5.318, 18.153], [7.983, 7.889, 23.624], [6.222, 5.405, 21.87], [7.28, 1.842, 15.261], [7.971, 1.273, 22.147], [0.972, 6.512, 22.144], [2.868, 5.64, 19.518], [4.466, 2.635, 23.629], [4.552, 6.766, 20.057], [4.478, 7.886, 23.622], [7.972, 5.083, 23.68], [9.722, 5.399, 21.859], [7.989, 6.518, 19.968], [6.228, 9.183, 23.251], [9.719, 3.929, 23.251], [0.974, 10.326, 23.666], [3.421, 7.153, 15.25], [8.003, 5.702, 13.344], [2.56, 5.149, 14.057], [2.482, 3.121, 15.468], [3.294, 6.322, 17.737], [0.922, 4.77, 13.032], [1.619, 7.248, 16.908], [8.95, 10.077, 17.226], [4.643, 1.461, 15.587], [0.655, 3.713, 16.624], [7.737, 3.837, 14.544], [9.726, 5.478, 12.022], [9.278, 7.07, 17.654], [2.978, 6.662, 12.443], [7.467, 5.114, 16.218], [4.546, 9.509, 14.526], [4.504, 0.404, 17.734], [9.903, 9.239, 13.519], [5.32, 6.044, 16.436], [0.864, 1.721, 20.048], [0.656, 8.804, 18.384]]}, "notes_on_the_results": {"known_limit": "Where our DFT code holds a lanthanide's 4f shell in the core, it uses pslibrary's PAW files with an added f projector. That projector was set by agreement with VASP, so a repeat in VASP isn't wholly independent. "}, "run_times": ["melt and quench of 2 cells with the learned potential PET-MAD, 64 runs (165 atoms): 2,097 to 5,542 s each on 4 vCPUs (AMD EPYC, Intel Xeon).", "r²SCAN relaxation in our DFT code, 128 runs (165 atoms): 341 to 6,477 s each on 16 vCPUs (AMD EPYC, Intel Xeon).", "HSE06 single point in our DFT code, 4 runs (165 atoms): 601 to 777 s each on 16 vCPUs (AMD EPYC)."]}